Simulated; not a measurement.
{"formula": "Sr3PN", "space_group": "Pm-3m", "property": "Seebeck coefficient against doping and temperature", "of": {"carriers": "holes"}, "method": {"name": "Boltzmann equation at a constant relaxation time, on HSE06's bands with spin–orbit coupling, as our own script fitted them to its levels and r²SCAN's", "program": "The DFT code and BoltzTraP2 26.3.1", "known_error": "In our tests on 16 doped crystals with gaps under 1 eV in r²SCAN, it missed 66 measured coefficients by 20 μV/K in the median, and nine in ten by under 70."}, "notes": ["BoltzTraP2 interpolated the bands from 56 k-points that symmetry leaves distinct, and misses further points near the edges by about 1 meV.", "Each mass is that of one parabolic band with as many holes and the same conductivity or Seebeck coefficient.", "While one sign of carrier conducts, the coefficient depends on how the relaxation time changes with energy, and not on its length. The second set of values has scattering in proportion to the density of states, which in doped crystals missed measurements by more, nearly always falling short, and sometimes had the wrong sign.", "Doping only moves the Fermi level in the static crystal's bands, which is crude at 10²¹ per cm³. Phonon drag and polarons are left out, and whether the crystal can be so doped or so heated isn't calculated."], "caution": "Some of these results are doubtful; see the notes after them.", "structure": {"cell": {"a": 5.03}, "sites": [["Sr", "3c", 0, 0.5, 0.5], ["P", "1a", 0, 0, 0], ["N", "1b", 0.5, 0.5, 0.5]], "relaxed_in": "r²SCAN+rVV10", "starting_structure": "a calculated one from the Materials Project"}, "values": {"net_doping_per_cm3": [1e+18, 1e+19, 1e+20, 1e+21], "seebeck_coefficient_microvolt_per_K": {"300 K": [483, 289, 120, 36], "600 K": [582, 385, 199, 73], "900 K": [644, 448, 257, 110]}, "seebeck_coefficient_with_scattering_by_density_of_states_microvolt_per_K": {"300 K": [415, 227, 75, 7], "600 K": [516, 320, 139, 20], "900 K": [570, 375, 186, 38]}, "conductivity_over_relaxation_time_1e18_per_ohm_m_s": {"300 K": [0.056, 0.56, 5.2, 39], "600 K": [0.05, 0.5, 4.8, 38], "900 K": [0.045, 0.45, 4.4, 36]}, "undoped_seebeck_coefficient_microvolt_per_K": {"600 K": -190, "900 K": -146}, "undoped_seebeck_coefficient_with_scattering_by_density_of_states_microvolt_per_K": {"600 K": -548, "900 K": -414}, "undoped_conductivity_over_relaxation_time_1e18_per_ohm_m_s": {"600 K": 2e-05, "900 K": 0.0025}, "undoped_carriers_of_each_sign_per_cm3": {"600 K": 170000000000000.0, "900 K": 2.3e+16}, "fermi_level_below_the_valence_band_top_eV": {"300 K": [-0.07, -0.01, 0.08, 0.31], "600 K": [-0.21, -0.09, 0.05, 0.3], "900 K": [-0.38, -0.2, -0.01, 0.27]}, "conductivity_mass_in_electron_masses": {"300 K": [0.5, 0.51, 0.54, 0.72], "600 K": [0.56, 0.56, 0.59, 0.75], "900 K": [0.62, 0.62, 0.64, 0.79]}, "seebeck_mass_in_electron_masses": {"300 K": [0.92, 0.93, 0.97, 1.2], "600 K": [1.0, 1.0, 1.0, 1.3], "900 K": [1.1, 1.1, 1.1, 1.3]}, "highest_power_factor_over_relaxation_time_1e10_W_per_m_K2_s": {"300 K": 7.5, "600 K": 22, "900 K": 43}, "doping_at_that_power_factor_per_cm3": {"300 K": 8e+19, "600 K": 3e+20, "900 K": 1e+21}, "seebeck_coefficient_at_that_power_factor_microvolt_per_K": {"300 K": 134, "600 K": 124, "900 K": 110}, "gap_of_these_bands_eV": 1.29}, "ground_state": {"method": "r²SCAN+rVV10", "program": "dft", "energy_above_hull_meV_per_atom": 61, "magnetic_order": "none"}, "notes_on_the_results": {"notes": ["The bands are r²SCAN's, corrected by a fit to HSE06's own levels at 56 k-points. Near the edges the fit misses a point that is left out of it by about 4 meV, on average.", "The bands have a gap of 1.29 eV, against a gap of 0.79 eV in r²SCAN with spin–orbit coupling.", "Within 0.3 eV of their top, the valence bands have maxima at Γ (one valley, shared by 3 bands).", "The undoped values hang on the gap, and the coefficient above all on the assumption that electrons and holes have the same relaxation time. At 600 and 900 K they hold only for a perfect crystal, since a real one's defects can outnumber so few carriers. At 600 K the coefficient can be tens of μV/K off, since the sums count no state over 18 kT from the Fermi level. At 300 K the gap is too wide for the sums to give them.", "The highest power factor is sought among the dopings of 10¹⁷ to 10²¹ per cm³ that give the coefficient the carriers' own sign, and leave the Fermi level within 0.5 eV of the gap. At 900 K it is still rising at one of those limits.", "The remaining notes are on the crystal's structure and ground state.", "The crystal lies 61 meV per atom above another structure of this formula, one from our own calculations in space group Pnma.", "At its size, the gap in r²SCAN+rVV10 is typically 20 to 40% too narrow, by our tests, and can be under half the real one."]}, "run_times": {"this_property": ["r²SCAN single point, 2 runs (5 atoms): 5 s (5×5×5 k-mesh) and 7 s (500 k-points) on 4 vCPUs (AMD EPYC).", "r²SCAN single point with band energies, 2 runs (5 atoms, 256 k-points): 6 s (bands at 2 k-points) and 8 s (bands at 44 k-points) on 4 vCPUs (AMD EPYC).", "r²SCAN+SOC single point with band energies, 4 runs (5 atoms, 128 k-points): from 17 s (bands at 8 k-points) to 30 s (bands at 41 k-points) on 4 vCPUs (Intel Xeon), summing to 91 s.", "Gaussian-process model of a hybrid's correction to the bands, 3 runs: 1 s each on 4 vCPUs (AMD EPYC), summing to 3 s.", "HSE06+SOC single point with band energies, 2 runs (5 atoms, 54 k-points, light settings): 46 s (bands at 20 k-points) and 48 s (bands at 28 k-points) on 16 vCPUs (Intel Xeon).", "BoltzTraP2, band interpolation and Boltzmann transport (5 atoms, 12 bands, 56 irreducible k-points): 6 s on 4 vCPUs (AMD EPYC).", "BoltzTraP2, band interpolation and search for valleys (5 atoms, 12 bands, 56 irreducible k-points): 3 s on 4 vCPUs (AMD EPYC).", "Together these used 34 vCPU-minutes."]}}